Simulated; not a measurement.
{"formula": "Rb3K3CdBr8", "space_group": "R-3m", "property": "effective masses", "method": {"name": "r²SCAN+rVV10 without spin–orbit coupling or phonons, as the bare bands' conductivity masses, averaged over each edge's carriers at 300 K", "program": "The DFT code and BoltzTraP2 26.3.1", "known_error": "We have no test on bands as narrow as its holes', whose masses depend strongly on the functional, and whose real carriers often hop as small polarons, while in our tests the electrons' masses of 12 semiconductors were 8% off HSE06's."}, "notes": ["A carrier's mass is the harmonic mean over directions.", "The distance to the next band is the least at one k-point, among the states within 0.1 eV of the edge.", "Coordinates of k are in the reciprocal axes of the conventional cell.", "The remaining notes are on the crystal's structure and ground state.", "The gap of a halide in r²SCAN+rVV10 is typically 25 to 35% too narrow, by our tests."], "values": {"electron_mass_mₑ": 0.52, "electron_masses_by_direction_mₑ": {"in the ab plane": 0.52, "along c": 0.53}, "electron_density_of_states_mass_mₑ": 0.51, "effective_density_of_conduction_states_at_300_K_per_cm3": 9.1e+18, "conduction_bottom_at": "Γ", "distance_to_the_next_conduction_band_eV": 1.71, "hole_mass_mₑ": 13, "hole_masses_by_direction_mₑ": {"in the ab plane": 11, "along c": 20}, "hole_density_of_states_mass_mₑ": 14, "effective_density_of_valence_states_at_300_K_per_cm3": 1.3e+21, "valence_top_at": "zone-boundary point k = (0, 0.5, 1)", "distance_to_the_next_valence_band_eV": 0.0}, "structure": {"cell": {"a": 9.248, "c": 23.42}, "sites": [["Rb", "9d", 0.5, 0, 0.5], ["K", "9e", 0.5, 0, 0], ["Cd", "3a", 0, 0, 0], ["Br", "6c", 0, 0, 0.2545], ["Br", "18h", 0.1448, 0.8552, 0.0687]], "relaxed_in": "r²SCAN+rVV10", "starting_structure": "a calculated one from the Alexandria database"}, "ground_state": {"method": "r²SCAN+rVV10", "program": "dft", "energy_above_hull_meV_per_atom": 32, "magnetic_order": "none"}, "run_times": {"this_property": ["r²SCAN+rVV10 single point with band energies, 5 runs (15 atoms, 16 k-points): from 8 s (bands at 16 k-points) to 48 s (bands at 320 k-points) on 16 vCPUs, summing to 2.1 min.", "BoltzTraP2, band interpolation and Boltzmann transport (15 atoms, 13 bands, 160 irreducible k-points): 6 s on 4 vCPUs (AMD EPYC).", "Together these used 33 vCPU-minutes."]}}